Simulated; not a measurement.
{"molecule": "Ir(acac)3", "what": "How tris(acetylacetonato)iridium ionises, takes up an electron and breaks into ions, in the gas", "formula": "C15H21IrO6", "ligands": {"acac": "acetylacetonato"}, "about": "Each species is calculated as one molecule in vacuum, in its lowest form found. Molecules are chosen to fill series, and some have never been made.", "series": ["The ions of M(acac)3, in the gas", "The ions of IrX3, in the gas", "The ions of Ir(acac)ₙ, in the gas", "Ions by the loss of acac from M(acac)3, in the gas", "Ions by the loss of X from IrX3, in the gas", "Ions by the loss of acac from Ir(acac)ₙ, in the gas"], "method": {"program": "PySCF 2.15.1, with density fitting. Our own code converges most of its orbitals, by direct minimisation, moves the atoms, and does some of its sums in a faster order.", "structures": "Relaxed in ωB97X-D3(BJ) and def2-TZVP (def2-SVP on C and H past 12 atoms), with core potentials beyond Kr, and with diffuse s and p functions for an anion. Differences of its forces gave the harmonic vibrations. Hirshfeld's charges and spins rest on spherical, spin-restricted Hartree–Fock atoms in their ground configurations, with fractional fillings.", "search": "A neutral's shapes, conformers and spins were searched with the learned potential OrbMol-v2, and then with DFT. Each ion was relaxed in its likely spins, first in def2-SVP, from the neutral's structure, from forms that the potential proposed and, with up to 8 atoms, from stretched and bent ones. It's the lowest form that any start reached, even if its bonds changed. Other isomers weren't searched for, and may lie lower.", "energies": "Differences of single points on those structures, with all electrons and scalar relativity (X2C), in x2c-TZVPPall with diffuse s, p and d functions (on H, x2c-TZVPall with a diffuse s). Each electronic state is the lowest found in ωB97X-D3(BJ), and the other methods start from it. Open shells are unrestricted, and so is a singlet where that was found to lower it. The main method is ωB97M-V, whose VV10 term is added after convergence, and B2GP-PLYP is a double hybrid. Each species has the spin that is lowest in ωB97M-V, unless all three other functionals put another lower. PBE0, and r²SCAN more so, tend to spread a hole or an extra electron too widely, which makes such ions too stable. An anion counts only if it holds its electron, in ωB97M-V and at its own structure, since the energy of one that doesn't depends on the basis.", "shared_terms": "Every method's value includes the same spin–orbit shift, from two-component X2C with Boettger's screening, in a split-valence basis, with 30% exact and 70% non-collinear Slater exchange, whose spin part is scaled where a transition metal's spin would otherwise change. In tests that scaling itself lowered a state by up to 0.14 eV (2% of an ionisation energy), and which states had it isn't recorded. The shift can also miss much of a degenerate level's lowering, which matters most in small radicals of heavy metals. Adiabatic values and thresholds are for 0 K, with the same unscaled zero-point energies. Vertical ones have none. An affinity is positive where the anion lies below the neutral.", "neutrals_whose_search_was_refined_in_PBE0-D3(BJ)_in_dft": ["Ir(acac)3", "Ir(acac)2", "acac"]}, "checks_against_measurements": ["On 24 measured vertical ionisation energies of transition metals' compounds (d⁰ and d¹⁰ halides and oxides, metallocenes and two carbonyls), ωB97M-V is off by a mean of 0.22 eV (2.3%), which passes the limit of 5% that was set beforehand, as do its trends. It had no case like this one, so this counts as unchecked.", "On 23 measured adiabatic ionisation energies of transition metals' compounds (small oxides, carbonyls, Cp compounds and three monofluorides), ωB97M-V is off by a mean of 0.22 eV (2.9%), which passes the limit of 5% that was set beforehand, as do its trends. It had no case like this one, so this counts as unchecked.", "On 36 measured adiabatic electron affinities of transition metals' compounds (mostly oxides and carbonyls, with only two halides), ωB97M-V is off by a mean of 0.20 eV (9.8%), which passes the limit of 12% that was set beforehand, as do its trends. It had no case like this one, so this counts as unchecked.", "On 14 measured vertical detachment energies (two thirds of them of metal halides' closed-shell anions), ωB97M-V is off by a mean of 0.13 eV (2.7%), but that is too few to judge. It gave no value for 1 more. Its mean signed error is -2.0%, and its largest is 0.22 eV. Its differences between related molecules are 17% off, and 5 of the 5 that are clearly not zero have the right sign. The other methods' mean errors are PBE0-D3(BJ) 11.1% on 14, r²SCAN-D4 15.0% on 14, B2GP-PLYP-D3(BJ) 5.4% on 14, CCSD(T) 1.2% on 14.", "On 16 measured thresholds of dissociative ionisation (of halomethanes, three hydrides and three carbonyls), ωB97M-V is off by a mean of 0.25 eV (2.1%), which passes the limit of 3% that was set beforehand, as do its trends. It had no case like this one, so this counts as unchecked.", "Vertical affinities and the other thresholds have no check of their own."], "check_of_the_search": "120 of these molecules, of up to 25 atoms, were drawn at random and calculated again from other starts, with twice the search. Of 63 main-group ones, 59 kept their ionisation energies and adiabatic affinity within 0.05 eV (about 0.5% of an ionisation energy), and in 1 a value changed by over 0.2 eV or only one search found the ion. Of 57 with a transition metal, 54 kept their ionisation energies and adiabatic affinity within 0.05 eV (about 0.5% of an ionisation energy), and in none a value changed by over 0.2 eV or only one search found the ion.", "check_in_a_second_code": "Psi4 1.11 repeated ωB97M-V's single points for 56 small molecules drawn at random, from its own first guess and with no search for the electronic state. Of 99 adiabatic ionisation energies and affinities, 88 agree within 0.02 eV (about 0.2% of an ionisation energy, or 1% of an affinity), and 9 differ by over 0.1 eV. In 8 of those Psi4's total energies are the higher, as they would be if it stopped in a higher state. The median difference is 0.3 meV. ", "doubts": ["Some of these results are doubtful; see the notes after them."], "ionisation": {"vertical_ionisation_energy": {"eV": {"ωB97M-V": 6.98, "PBE0-D3(BJ)": 6.68, "r²SCAN-D4": 6.44, "B2GP-PLYP-D3(BJ)": 6.86}, "agreement": "They agree on its sign, and span 0.54 eV (8% of ωB97M-V's).", "of_which_eV": {"spin–orbit": -0.24}}, "adiabatic_ionisation_energy": {"eV": {"ωB97M-V": 6.79, "PBE0-D3(BJ)": 6.51, "r²SCAN-D4": 6.32, "B2GP-PLYP-D3(BJ)": 6.63}, "agreement": "They agree on its sign, and span 0.47 eV (7% of ωB97M-V's).", "of_which_eV": {"zero-point": 0.0, "spin–orbit": -0.07}}, "the_ion's_relaxation_from_the_neutral's_structure_in_ωB97M-V_eV": -0.36, "the_orbital_that_is_emptied_in_ωB97M-V": {"percent_on": {"Ir 5d": 66, "O 2p": 21, "C 2p": 10}, "rms_radius_Å": 1.7, "without_that_electron_it_is_a": "doublet"}}, "attachment": {"adiabatic_electron_affinity": {"eV": {"ωB97M-V": -0.08, "PBE0-D3(BJ)": -0.01, "r²SCAN-D4": 0.15, "B2GP-PLYP-D3(BJ)": -0.15}, "agreement": "They disagree on its sign, and span 0.30 eV (375% of ωB97M-V's).", "of_which_eV": {"zero-point": 0.14, "spin–orbit": 0.01}}, "anion's_vertical_detachment_energy": {"eV": {"ωB97M-V": 0.21, "PBE0-D3(BJ)": 0.32, "r²SCAN-D4": 0.4, "B2GP-PLYP-D3(BJ)": 0.14}, "agreement": "They agree on its sign, and span 0.26 eV (124% of ωB97M-V's).", "of_which_eV": {"spin–orbit": 0.01}}, "the_extra_electron's_orbital_in_the_relaxed_anion_in_ωB97M-V": {"percent_on": {"C 2p": 61, "O 2p": 23, "H 1s": 9, "beyond the free atoms' filled and partly filled shells": 5}, "rms_radius_Å": 2.1, "without_that_electron_it_is_a": "singlet"}, "notes": ["At the neutral's structure, Ir(acac)3⁻ isn't bound in these calculations, so no vertical affinity is given.", "In ωB97M-V the anion lies above the neutral and a free electron, so it's at best metastable."]}, "breaking": {"a_threshold_is": "The least energy that an electron has to bring, for two parts at rest in their lowest forms. An ion can appear later than that, since no barrier or rate of breaking is calculated, and attachment happens only at the molecule's resonances, which aren't calculated either. A negative threshold means that the step gives out energy. To break a bond into neutrals or an ion pair, an electron usually has to excite the molecule first, which can take several eV more than the energy given. Only the breaks that are listed were calculated, and another, such as one within a ligand or the loss of H2 or HX, may need less.", "breaks": [{"parts": [{"species": "Ir(acac)2", "name": "bis(acetylacetonato)iridium", "spins": {"Ir(acac)2": "doublet", "Ir(acac)2⁺": "triplet", "Ir(acac)2⁻": "singlet"}, "in_ωB97M-V_eV": {"adiabatic ionisation energy": 6.85, "adiabatic electron affinity": 0.97}}, {"species": "acac", "name": "the neutral radical of the acetylacetonato ligand", "spins": {"acac": "doublet", "acac⁺": "singlet", "acac⁻": "singlet"}, "in_ωB97M-V_eV": {"adiabatic ionisation energy, to acac⁺ (rearranged)": 8.28, "adiabatic electron affinity": 2.71}, "notes": ["acac⁺ has 1 new O–C contact at a bonding distance (1.54 Å).", "In the search's def2-SVP, the lowest form with the neutral's bonds is a triplet 1.3 eV higher, which may not be a minimum."]}], "thresholds": [{"bond dissociation energy at 0 K": "Ir(acac)3 → Ir(acac)2 + acac", "eV": {"ωB97M-V": 3.34, "PBE0-D3(BJ)": 3.27, "r²SCAN-D4": 3.38, "B2GP-PLYP-D3(BJ)": 3.47}, "agreement": "They agree on its sign, and span 0.20 eV (6% of ωB97M-V's).", "of_which_eV": {"zero-point": -0.17, "spin–orbit": -0.06}}, {"dissociative ionisation": "e⁻ + Ir(acac)3 → Ir(acac)2⁺ + acac + 2 e⁻", "eV": {"ωB97M-V": 10.19, "PBE0-D3(BJ)": 10.01, "r²SCAN-D4": 9.92, "B2GP-PLYP-D3(BJ)": 10.42}, "agreement": "They agree on its sign, and span 0.50 eV (5% of ωB97M-V's).", "of_which_eV": {"zero-point": -0.18, "spin–orbit": -0.23}, "dissociation_energy_of_Ir(acac)3⁺_into_these_in_ωB97M-V_eV": 3.4}, {"dissociative ionisation": "e⁻ + Ir(acac)3 → Ir(acac)2 + acac⁺ (rearranged) + 2 e⁻", "eV": {"ωB97M-V": 11.62, "PBE0-D3(BJ)": 11.64, "r²SCAN-D4": 11.8, "B2GP-PLYP-D3(BJ)": 11.79}, "agreement": "They agree on its sign, and span 0.18 eV (2% of ωB97M-V's).", "of_which_eV": {"zero-point": -0.15, "spin–orbit": -0.06}, "dissociation_energy_of_Ir(acac)3⁺_into_these_in_ωB97M-V_eV": 4.83}, {"dissociative attachment": "e⁻ + Ir(acac)3 → Ir(acac)2⁻ + acac", "eV": {"ωB97M-V": 2.36, "PBE0-D3(BJ)": 2.22, "r²SCAN-D4": 2.26, "B2GP-PLYP-D3(BJ)": 2.17}, "agreement": "They agree on its sign, and span 0.19 eV (8% of ωB97M-V's).", "of_which_eV": {"zero-point": -0.22, "spin–orbit": 0.16}, "dissociation_energy_of_Ir(acac)3⁻_into_these_in_ωB97M-V_eV": 2.28}, {"dissociative attachment": "e⁻ + Ir(acac)3 → Ir(acac)2 + acac⁻", "eV": {"ωB97M-V": 0.62, "PBE0-D3(BJ)": 0.59, "r²SCAN-D4": 0.67, "B2GP-PLYP-D3(BJ)": 0.66}, "agreement": "They agree on its sign, and span 0.08 eV (13% of ωB97M-V's).", "of_which_eV": {"zero-point": -0.16, "spin–orbit": -0.06}, "dissociation_energy_of_Ir(acac)3⁻_into_these_in_ωB97M-V_eV": 0.54}, {"ion pair": "e⁻ + Ir(acac)3 → Ir(acac)2⁺ + acac⁻ + e⁻", "eV": {"ωB97M-V": 7.48, "PBE0-D3(BJ)": 7.33, "r²SCAN-D4": 7.22, "B2GP-PLYP-D3(BJ)": 7.61}, "agreement": "They agree on its sign, and span 0.39 eV (5% of ωB97M-V's).", "of_which_eV": {"zero-point": -0.17, "spin–orbit": -0.23}}]}], "notes": ["In ωB97M-V the lowest dissociative ionisation here is e⁻ + Ir(acac)3 → Ir(acac)2⁺ + acac + 2 e⁻, at 10.19 eV. It's the lowest in the other methods too.", "In ωB97M-V the lowest dissociative attachment here is e⁻ + Ir(acac)3 → Ir(acac)2 + acac⁻, at 0.62 eV. It's the lowest in the other methods too."]}, "structures": [{"species": "Ir(acac)3", "spin": "singlet", "in_ωB97X-D3(BJ)": {"parts": [{"part": "Ir", "count": 1, "Hirshfeld_charge_e": 0.36}, {"part": "acac", "count": 3, "distances_Å": {"Ir–O": [2.014, 2.014]}, "Hirshfeld_charge_e": -0.12}], "angles_degrees": {"O–Ir–O": [88, 89, 95, 176]}, "zero_point_energy_eV": 9.369, "atoms_Å": "Ir 0.000 0.000 0.000; C 2.193 -0.108 -3.667; C 1.515 0.438 -2.433; O 0.971 -0.451 -1.705; C 1.535 1.824 -2.192; C 0.962 2.503 -1.102; C 1.087 4.006 -1.019; O 0.322 1.983 -0.135; H 2.635 0.682 -4.287; H 2.979 -0.814 -3.358; H 1.458 -0.673 -4.260; H 2.050 2.438 -2.931; H 1.663 4.426 -1.854; H 1.571 4.274 -0.067; H 0.079 4.447 -1.010; C -1.522 0.691 3.933; C -0.546 0.397 2.820; O -1.074 0.364 1.664; C 0.811 0.194 3.130; C 1.854 -0.084 2.228; C 3.256 -0.276 2.755; O 1.756 -0.201 0.965; H -1.045 0.690 4.922; H -1.985 1.673 3.751; H -2.327 -0.060 3.913; H 1.084 0.259 4.183; H 3.601 -1.287 2.489; H 3.317 -0.145 3.843; H 3.928 0.441 2.259; C -1.323 -4.062 0.108; C -1.300 -2.584 -0.198; O -0.287 -1.975 0.270; C -2.350 -2.018 -0.944; C -2.491 -0.671 -1.324; C -3.699 -0.252 -2.126; O -1.689 0.280 -1.060; H -0.430 -4.531 -0.333; H -2.223 -4.557 -0.279; H -1.264 -4.205 1.198; H -3.140 -2.698 -1.262; H -4.258 0.507 -1.557; H -3.363 0.222 -3.061; H -4.361 -1.095 -2.360"}}, {"species": "Ir(acac)3⁺", "spin": "doublet", "⟨S²⟩_in_ωB97M-V": 0.76, "spins_relaxed": ["doublet", "quartet"], "starts_relaxed": {"by the learned potential": 36, "by DFT": 3}, "in_ωB97X-D3(BJ)": {"parts": [{"part": "Ir", "count": 1, "Hirshfeld_charge_e": 0.55, "Hirshfeld_spin": 0.61}, {"part": "acac", "count": 1, "distances_Å": {"Ir–O": [1.973, 1.973]}, "Hirshfeld_charge_e": 0.13, "Hirshfeld_spin": 0.09}, {"part": "acac", "count": 2, "distances_Å": {"Ir–O": [1.953, 1.992]}, "Hirshfeld_charge_e": 0.16, "Hirshfeld_spin": 0.15}], "angles_degrees": {"O–Ir–O": [87, 89, 90, 92, 95, 177, 178]}, "zero_point_energy_eV": 9.366, "atoms_Å": "Ir 0.000 0.000 0.000; C -0.071 1.094 -4.096; C -0.576 0.737 -2.729; O 0.356 0.533 -1.866; C -1.954 0.648 -2.479; C -2.573 0.307 -1.267; C -4.070 0.279 -1.158; O -1.965 0.000 -0.176; H 0.616 1.950 -4.017; H 0.507 0.245 -4.493; H -0.886 1.335 -4.790; H -2.614 0.867 -3.317; H -4.385 1.039 -0.426; H -4.560 0.474 -2.119; H -4.386 -0.701 -0.770; C 0.527 4.149 0.503; C 0.908 2.707 0.352; O -0.088 1.885 0.505; C 2.225 2.326 0.120; C 2.709 0.998 0.157; C 4.183 0.723 0.123; O 1.974 -0.040 0.263; H 1.381 4.819 0.346; H -0.273 4.390 -0.213; H 0.120 4.306 1.514; H 2.965 3.120 0.034; H 4.454 0.104 0.991; H 4.778 1.644 0.122; H 4.410 0.136 -0.781; C -0.685 -4.097 -0.695; C -0.575 -2.817 0.077; O 0.036 -1.868 -0.569; C -1.050 -2.713 1.379; C -0.818 -1.622 2.249; C -1.177 -1.715 3.701; O -0.267 -0.525 1.903; H -1.225 -4.871 -0.136; H 0.328 -4.458 -0.934; H -1.196 -3.902 -1.650; H -1.524 -3.595 1.809; H -1.933 -0.947 3.927; H -0.288 -1.486 4.307; H -1.566 -2.704 3.971"}}, {"species": "Ir(acac)3⁻", "spin": "doublet", "⟨S²⟩_in_ωB97M-V": 0.78, "spins_relaxed": ["doublet", "quartet"], "starts_relaxed": {"by the learned potential": 32, "by DFT": 4}, "in_ωB97X-D3(BJ)": {"parts": [{"part": "Ir", "count": 1, "Hirshfeld_charge_e": 0.42, "Hirshfeld_spin": 0.03}, {"part": "acac", "count": 2, "distances_Å": {"Ir–O": [2.016, 2.057]}, "Hirshfeld_charge_e": -0.27, "Hirshfeld_spin": 0.0}, {"part": "acac", "count": 1, "distances_Å": {"Ir–O": [1.998, 1.998]}, "Hirshfeld_charge_e": -0.86, "Hirshfeld_spin": 0.97}], "angles_degrees": {"O–Ir–O": [86, 87, 89, 91, 94, 96, 176]}, "zero_point_energy_eV": 9.233, "atoms_Å": "Ir 0.000 0.000 0.000; C 1.753 -0.363 -3.878; C 1.265 0.273 -2.593; O 0.877 -0.560 -1.727; C 1.285 1.679 -2.475; C 0.877 2.438 -1.358; C 0.992 3.949 -1.423; O 0.409 1.998 -0.271; H 2.144 0.375 -4.593; H 2.537 -1.099 -3.641; H 0.914 -0.909 -4.337; H 1.658 2.236 -3.336; H 1.476 4.298 -2.346; H 1.562 4.306 -0.551; H -0.019 4.382 -1.357; C -1.408 0.692 3.982; C -0.457 0.391 2.841; O -0.984 0.486 1.697; C 0.879 0.049 3.142; C 1.899 -0.255 2.217; C 3.282 -0.590 2.741; O 1.798 -0.281 0.959; H -0.907 0.693 4.960; H -1.882 1.670 3.808; H -2.207 -0.066 3.983; H 1.148 0.017 4.198; H 3.533 -1.620 2.442; H 3.353 -0.502 3.834; H 4.019 0.080 2.271; C -1.090 -4.096 -0.230; C -1.200 -2.605 -0.412; O -0.376 -1.923 0.391; C -2.082 -2.037 -1.340; C -2.300 -0.681 -1.620; C -3.300 -0.233 -2.653; O -1.686 0.343 -1.016; H -0.064 -4.446 -0.459; H -1.796 -4.638 -0.879; H -1.293 -4.382 0.820; H -2.673 -2.746 -1.931; H -4.065 0.428 -2.202; H -2.807 0.357 -3.451; H -3.814 -1.089 -3.121"}}], "notes_on_the_results": {"doubts": ["In PBE0-D3(BJ) and r²SCAN-D4, Ir(acac)2⁺ slid away from the electronic state that it started in."]}, "run_times": ["ωB97X-D3(BJ) relaxations of a neutral species, with its vibrations, and its single points in four functionals and with spin–orbit coupling, and its ions at that structure, its Hartree–Fock orbitals and its dipole in small fields, in PySCF (43 atoms): 6,496 s on 32 vCPUs (AMD EPYC).", "search over the ions' shapes, conformers and spins, with the learned potential OrbMol-v2, 3 runs (14 to 43 atoms): 151 to 543 s each on 4 vCPUs (AMD EPYC).", "ωB97X-D3(BJ) relaxations of a cation, with its vibrations, and its single points in four functionals and with spin–orbit coupling, in PySCF (43 atoms): 12,799 s on 32 vCPUs (AMD EPYC).", "ωB97X-D3(BJ) relaxations of an anion, with its vibrations, and its single points in four functionals and with spin–orbit coupling, in PySCF (43 atoms): 28,575 s on 32 vCPUs (AMD EPYC).", "ωB97X-D3(BJ) relaxations of a neutral species, with its vibrations, and its single points in four functionals and with spin–orbit coupling, and its ions at that structure, its Hartree–Fock orbitals and its dipole in small fields, in PySCF (29 atoms): 5,769 s on 16 vCPUs (AMD EPYC).", "ωB97X-D3(BJ) relaxations of a cation, with its vibrations, and its single points in four functionals and with spin–orbit coupling, in PySCF (29 atoms): 8,826 s on 16 vCPUs (Intel Xeon).", "ωB97X-D3(BJ) relaxations of an anion, with its vibrations, and its single points in four functionals and with spin–orbit coupling, in PySCF (29 atoms): 3,683 s on 16 vCPUs (AMD EPYC).", "ωB97X-D3(BJ) relaxations of a neutral species, with its vibrations, and its single points in four functionals and with spin–orbit coupling, and its ions at that structure, its Hartree–Fock orbitals and its dipole in small fields, in PySCF (14 atoms): 653 s on 8 vCPUs (AMD EPYC).", "ωB97X-D3(BJ) relaxations of a cation, with its vibrations, and its single points in four functionals and with spin–orbit coupling, in PySCF (14 atoms): 431 s on 8 vCPUs (AMD EPYC).", "ωB97X-D3(BJ) relaxations of an anion, with its vibrations, and its single points in four functionals and with spin–orbit coupling, in PySCF (14 atoms): 517 s on 8 vCPUs (Intel Xeon)."]}